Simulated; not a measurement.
{"formula": "ScAgGe2", "space_group": "P4/mmm", "property": "electric field gradients and quadrupole couplings", "method": {"name": "r²SCAN", "program": "dft", "known_error": "In our tests on 74 crystals, 83 quadrupole couplings of various elements lay typically 10% from the measured ones, and within 25% four times in five, though small ones can be far off."}, "notes": ["The gradients are for atoms at rest. Vzz is the tensor's principal value of largest size. A coupling is the size of eQVzz/h, for the isotope's tabulated quadrupole moment Q (Stone, IAEA, INDC(NDS)-0833, 2021)."], "caution": "Some of these results are doubtful; see the notes after them.", "values": {"sites": {"Sc": {"Vzz_1e21_V_per_m2": -0.22, "asymmetry": 0.0, "Vzz_axis": "along c", "isotope": "45Sc", "quadrupole_coupling_size_MHz": 1.19, "highest_NQR_line_MHz": 0.255}, "Ag": {"Vzz_1e21_V_per_m2": 0.83, "asymmetry": 0.0}, "Ge": {"Vzz_1e21_V_per_m2": 12.9, "asymmetry": 0.57, "isotope": "73Ge", "quadrupole_coupling_size_MHz": 61.0, "highest_NQR_line_MHz": 9.9}}}, "structure": {"cell": {"a": 4.267, "c": 3.92}, "sites": [["Sc", "1a", 0, 0, 0], ["Ag", "1c", 0.5, 0.5, 0], ["Ge", "2e", 0, 0.5, 0.5]], "relaxed_in": "r²SCAN", "starting_structure": "a calculated one from the Alexandria database"}, "ground_state": {"method": "r²SCAN", "program": "dft", "energy_above_hull_meV_per_atom": 142, "magnetic_order": "none"}, "notes_on_the_results": {"notes": ["At Ag and Ge, a coarser mesh of k-points may change the gradient by up to a quarter, or by 0.04 × 10²¹ V/m² where it is small."]}, "run_times": {"this_property": ["r²SCAN single point with electric field gradients (4 atoms, 13,718 k-points): 12 s on 16 vCPUs (AMD EPYC).", "r²SCAN single point with electric field gradients (4 atoms, 5,488 k-points): 20 s on 4 vCPUs (AMD EPYC).", "Together these used 4.5 vCPU-minutes."]}}